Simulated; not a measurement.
{"formula": "K3Cr11S18", "space_group": "C2/m", "property": "orbital make-up of the electronic states", "method": {"name": "r²SCAN, with Löwdin's projections of the states", "program": "our DFT code", "known_error": "In our tests on 61 crystals, our DFT code and VASP agreed within 0.05 eV on a centre and 1 point on a share nine times in ten, but another choice of orbitals often changes a share by 10 to 60% of itself, and typically moves a centre by 0.1 eV, or by 0.3 for an early metal's d and 0.7 for a metal's p."}, "notes": ["Our DFT code projects the states on free atoms' orbitals, made orthogonal by Löwdin's method, and our own script averages over energy, so counts and shares are approximate.", "A shell's centre is the mean energy of the middle 80% of its filled states, over all its element's atoms, and its marks are the means around their 10% and 90% points. Its count includes its share of the bonds, so a formally empty shell has one too.", "Energies are from the valence-band top, and states are counted down to −17 eV. A shell may have gaps between its marks, so its centre is a mean and needn't be a level. Weight in a distant band can pull a mark far out, and the centre too.", "The shares of the highest filled and the lowest empty state are means over any states that are degenerate with them. Those within 0.3 eV can differ, since a flatter band nearby can outweigh that state.", "The rest of the states lies in shells that aren't named, such as most elements' outer s, or in no orbital, as between the atoms. Most metals' empty p shells aren't projected on, so their neighbours' counts and shares take in part of that weight.", "The remaining notes are on the crystal's structure and ground state.", "r²SCAN can choose the wrong magnetic order, or give one to a crystal that really has none."], "caution": "The crystal's structure or ground state is in some doubt; see the notes after the results.", "structure": {"cell": {"a": 21.28, "b": 3.508, "c": 16.439, "beta": 99.82}, "sites": [["K", "2a", 0, 0, 0], ["K", "4i", 0.3046, 0, 0.4074], ["Cr", "2d", 0, 0.5, 0.5], ["Cr", "4i", 0.0308, 0, 0.7527], ["Cr", "4i", 0.0899, 0, 0.3663], ["Cr", "4i", 0.2079, 0, 0.0713], ["Cr", "4i", 0.3328, 0, 0.1792], ["Cr", "4i", 0.3488, 0, 0.7761], ["S", "4i", 0.076, 0, 0.2178], ["S", "4i", 0.0787, 0, 0.5075], ["S", "4i", 0.1357, 0, 0.7266], ["S", "4i", 0.2064, 0, 0.9241], ["S", "4i", 0.2267, 0, 0.2183], ["S", "4i", 0.3327, 0, 0.6239], ["S", "4i", 0.3657, 0, 0.9259], ["S", "4i", 0.4379, 0, 0.1512], ["S", "4i", 0.4955, 0, 0.6469]], "relaxed_in": "r²SCAN", "starting_structure": "a calculated one from the Materials Project"}, "values": {"filled_shells": {"K 3p": {"electrons_per_atom": 6.0, "centre_eV": -13.83, "lower_mark_eV": -14.1, "upper_mark_eV": -13.5}, "Cr 3d": {"electrons_per_atom": 4.7, "centre_eV": -2.19, "lower_mark_eV": -5.4, "upper_mark_eV": -0.6}, "S 3p": {"electrons_per_atom": 4.7, "centre_eV": -2.94, "lower_mark_eV": -5.0, "upper_mark_eV": -0.8}}, "shares_within_0.3_eV_of_the_valence_band_top_percent": {"S 3p": 65, "Cr 3d": 32, "the rest": 3}, "shares_within_0.3_eV_of_the_conduction_band_bottom_percent": {"Cr 3d": 68, "S 3p": 23, "the rest": 9}, "shares_of_the_highest_filled_state_percent": {"S 3p": 62, "Cr 3d": 34, "the rest": 3}, "shares_of_the_lowest_empty_state_percent": {"Cr 3d": 69, "S 3p": 22, "the rest": 9}}, "ground_state": {"method": "r²SCAN", "program": "our DFT code", "energy_above_hull_meV_per_atom": 0, "magnetic_order": "antiferromagnetic"}, "notes_on_the_results": {"notes": ["The highest energy at which K 3p holds most of the states is −13.55 eV, with no empty range between that and the next filled states.", "The remaining notes are on the crystal's structure and ground state.", "Without a U, the gap in r²SCAN of a compound with moments on an open d shell can be several times too narrow."]}, "run_times": {"this_property": ["Our DFT code, r²SCAN single point with density of states (64 atoms, 63 k-points, 192-point k-mesh for the density of states, spin-polarised): 18 min on 16 vCPUs (AMD EPYC)."]}}